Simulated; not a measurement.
{"formula": "SrGaAlS4", "space_group": "P4/nbm", "property": "point defect", "of": {"defect": "Al vacancy"}, "method": {"name": "r²SCAN supercell at one k-point, searched from several starting structures in PBEsol, corrected for its size, and set against HSE06's band edges", "program": "VASP 6.6.1, with our DFT code for the band edges and the permittivity, and pydefect 0.10.1 for the correction", "known_error": "This sort of defect wasn't checked systematically, but donors' levels deeper than 0.1 eV were 0.4 eV from measured ones on average, and anion vacancies' 0.6 eV, and localised holes were up to 0.8 eV too deep; formation energies were 0.5 eV off for Schottky and Frenkel pairs, nearly all in halides, and a like calculation of neutral oxygen vacancies was 0.8 eV off."}, "notes": ["Charges from +3 to −3 were calculated, in a supercell of 56 atoms whose images lie 11.9 Å apart. There, at one mean-value k-point, away from Γ, VASP relaxed 39 defect structures with PBEsol, and then, with r²SCAN, the best at each charge that the defect held. A relaxation stops, often at its first step in the second functional, once it is predicted to gain under 4 meV more in the first or 8 meV in the second, and that gain is counted. One that runs out of steps may have up to 50 meV left. The size correction (after Kumagai and Oba) uses a static permittivity of 7.9 to 9.5 by axis.", "The remaining notes are on the crystal's structure and ground state.", "The gap in r²SCAN is typically 20 to 30% too narrow, by our tests."], "caution": "Some of these results are doubtful; see the notes after them.", "values": {"host_band_gap_eV": 3.74, "stable_charges": [3, 2, 1, -1, -2, -3], "further_charges_may_be_stable": true, "transition_levels": [{"charges": "+3/+2", "above_valence_band_eV": 0.15, "below_conduction_band_eV": 3.6}, {"charges": "+2/+1", "above_valence_band_eV": 0.74, "below_conduction_band_eV": 3.01}, {"charges": "+1/-1", "above_valence_band_eV": 1.64, "below_conduction_band_eV": 2.1}, {"charges": "-1/-2", "above_valence_band_eV": null, "below_conduction_band_eV": null}, {"charges": "-2/-3", "above_valence_band_eV": 2.76, "below_conduction_band_eV": 0.98, "kind": "hole localised at the defect"}], "formation_energy_with_fermi_level_at_valence_band_top_eV": {"+3": -0.07, "+2": 0.07, "+1": 0.81, "0": 2.54, "-1": 4.1, "-2": 6.25, "-3": 9.01}, "formation_energy_with_fermi_level_in_mid_gap_eV": 2.23, "growth_for_these_energies": {"favours_the_defect": "most", "chemical_potentials_from_elements_at_0_K_eV": {"Al": -3.49}, "in_equilibrium_with": ["the phases into which the crystal would decompose, in its place", "elemental S", "solid SrAl₂S₄ from the Materials Project", "solid SrS from the Materials Project"]}, "opposite_growth": {"chemical_potentials_from_elements_at_0_K_eV": {"Al": -1.13}, "in_equilibrium_with": ["the phases into which the crystal would decompose, in its place", "elemental Ga", "solid SrAl₂S₄ from the Materials Project", "solid SrGa₂S₄ from the Materials Project"], "adds_to_formation_energy_eV": 2.36}, "unpaired_electrons": {"+3": 0, "+2": 1, "+1": 0, "-1": 0, "-2": 1, "-3": 0}, "capture_of_a_carrier": {"charge_before": 1, "captures": "electron", "zero_phonon_line_eV": 2.02, "relaxation_energy_eV": 1.57, "mean_phonon_energy_meV": 29, "huang_rhys_factor": null, "classical_barrier_to_nonradiative_capture_eV": 0.03, "emission_peak_if_radiative_eV": null, "emission_width_at_300_K_eV": null}}, "structure": {"origin_choice": 2, "cell": {"a": 7.487, "c": 5.948}, "sites": [["Sr", "2a", 0.25, 0.25, 0], ["Ga", "2d", 0.75, 0.25, 0.5], ["Al", "2c", 0.75, 0.25, 0], ["S", "8m", 0.0873, 0.9127, 0.2445]], "relaxed_in": "r²SCAN", "starting_structure": "a calculated one, made by putting other elements into a structure from the Materials Project or the Crystallography Open Database and relaxing it with the learned potential PET-OMat"}, "ground_state": {"method": "r²SCAN", "program": "our DFT code", "energy_above_hull_meV_per_atom": 21, "magnetic_order": "none"}, "notes_on_the_results": {"notes": ["Aligned by the mean electrostatic potential, HSE06's valence-band top lies 0.42 eV below r²SCAN's, and its conduction-band bottom 0.22 eV above r²SCAN's, whose gap is 3.11 eV with the supercell's settings. Unless it is said below, a deep level stays put while those edges move, so its depth changes by that edge's shift.", "The level (+1/−1) takes more than one electron at once, but there the charge 0 lies 0.08 eV higher, so near that a negative U isn't shown. The level (−1/−2) isn't settled, since if the localised hole comes out too deep, it comes out too near the valence band. The crossing (−1/−3) doesn't depend on that, and lies 2.46 eV above the valence-band top. At the level (−2/−3) the hole is localised on a pair of S that were 3.79 Å apart. Its energy is taken from the orbital that it empties, in the distorted cell with that orbital filled, since r²SCAN would spread it out, and moves with the valence-band top from r²SCAN to HSE06.", "At a charge of −3, its 4 nearest S (at first 2.25 Å away) move about 0.25 Å outwards. At a charge of −1, its 4 nearest S (at first 2.25 Å away) move by up to 0.2 Å outwards and 0.6 Å inwards, and two S have formed a bond of 2.14 Å. At a charge of +1, one S atom nearby moves 1.6 Å towards the site, and then has 2 S at 2.05 to 2.10 Å. At a charge of +2, with one unpaired electron and 86% of the atoms' spin on two S, one S atom nearby moves 1.9 Å, into the empty site, and then has 2 S at 2.07 Å. At a charge of +3, one S atom nearby moves 2.1 Å, into the empty site, and then has 3 S at 2.09 Å. At a charge of −2 the defect has the localised hole. It is shared by two S, which close from 3.79 to 3.33 Å and hold 45% of its orbital each.", "These energies put the crystal 21 meV per atom above its competing phases of other formulas, which is within the functional's error, so it is taken as level with them, which narrows the chemical potentials' range or fixes them.", "At a charge of +1 the defect can capture an electron from the conduction-band bottom, which frees 2.02 eV. The atoms then move, by 13.3 amu^½ Å in mass-weighted distance, and give 1.57 eV to phonons, so the emission peaks at 0.45 eV. Of that relaxation, 0.19 eV is the correction for the cell's size, mostly for the ions' polarisation beyond it. The motion and its forces are only those within the cell. By the forces that set off that motion, the phonons' mean energy is 29 meV, and so the Huang–Rhys factor is 54. That makes the band 0.50 eV wide at half its height in the cold, and 0.70 eV at 300 K. The two states' parabolas cross 0.03 eV up, which is the classical barrier to capture without light. Any error in HSE06's gap passes into these energies. This capture is at the level (+1/0), 1.72 eV above the valence-band top and 2.02 eV below the conduction-band bottom. That isn't among the levels above, since the state at a charge of 0 misses being stable by 0.08 eV where it comes nearest. In that state, with one unpaired electron and 85% of the atoms' spin on two S, its 4 nearest S (at first 2.25 Å away) move by up to 0.2 Å outwards and 0.7 Å inwards, and two S have formed a bond of 2.15 Å. Stiff modes rule the phonons' mean energy, and far softer ones the atoms' motion, so that Huang–Rhys factor can't be trusted. By these energies so much of what the capture frees goes to phonons that it would hardly give light, so its peak and width are only for information. In our tests in GaN, this method's emission peaks were 0.15 to 0.9 eV too low.", "At a charge of −1 or above, the vacancy's holes can bond the anions around it in many ways. So further starting structures brought those anions together, or moved one towards the empty site. The most promising new structures, if any, were also relaxed in r²SCAN, and count where it finds them clearly lower. A still lower one isn't ruled out. That near the valence-band top, and at so high a charge, (+3/+2) may not lie in the gap at all, given the error of the correction for the cell's size.", "These numbers aren't settled, and are only for information. Counted from the valence-band top, the runs put the level (−1/−2) at 2.15 eV.", "With the Fermi level less than 0.02 eV above the valence-band top, or less than 0.74 eV below the conduction-band bottom, its energy is below zero, so it would form until it had pushed the Fermi level back.", "The size correction reaches 2.3 eV, so the energy at a charge of +3 and −3 is less sure. The level (+3/+2) lies inside r²SCAN's own valence band, and would leave the gap if it moved with that edge to HSE06's. At a charge of +3 it has in effect become S on Al's site beside a vacancy of S. No barrier to that change was calculated, so a plain vacancy may persist, with other levels. Only the nearest neighbours are listed, so longer bonds may be left out. HSE06 often makes so wide a gap too narrow, by a few tenths of an eV or, in the widest, by over 2 eV, so levels may lie further from one edge or both than is given, and one just inside the true gap may be missed. The edges' error also passes into the formation energies of charged states, and of those with a shallow or localised carrier."]}, "run_times": {"this_property": ["Our DFT code, r²SCAN single point (14 atoms, 36 k-points): 10 s on 4 vCPUs (AMD EPYC).", "Our DFT code, HSE06 single point with band energies (14 atoms, 16 k-points, bands at 2 k-points): 41 s on 16 vCPUs (AMD EPYC).", "Our DFT code, r²SCAN single point with band energies (14 atoms, 54 k-points, bands at 4 k-points): 9 s on 4 vCPUs (AMD EPYC).", "Our DFT code, r²SCAN DFPT Γ-point phonons, permittivity and Born charges with their ground state (14 atoms, 36 k-points, further k-points of its own for the field's response): 23 s on 16 vCPUs (AMD EPYC).", "pydefect, finite-size charge corrections, 52 runs: 2 to 3 s each on 4 vCPUs, summing to 1.9 min.", "Its runs, timed or not, include those on the perfect crystal, and any on an element, but not those behind its hull of competing phases."]}}